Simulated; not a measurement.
{"formula": "Pb2CuO(PO4)(SO4)", "space_group": "P2_1/m", "property": "point defect", "of": {"defect": "O vacancy", "site": ["O", "2e", 0.1126, 0.25, 0.5826]}, "method": {"name": "DD-RSH-CAM supercell at one k-point, with the atoms held where r²SCAN left them after a search in PBEsol, and corrected for its size", "program": "VASP 6.6.1, with our DFT code for the band gap and the permittivities, and pydefect 0.10.1 for the correction", "known_error": "Seven anion vacancies' levels were 0.2 eV from measured ones on average."}, "notes": ["The remaining notes are on the crystal's structure and ground state.", "r²SCAN binds monovalent Cu in oxides too weakly against divalent Cu and the metal, by about 0.1 eV for each Cu atom in our test against measurement. So it makes Cu₂O unstable against CuO and Cu, though the real one is stable.", "r²SCAN puts Cu's and Ag's filled d levels too high, so such a compound's gap is typically 0.8 to 1.5 eV too narrow, and can close."], "caution": "Some of these results are doubtful; see the notes after them.", "values": {"host_band_gap_eV": 3.9, "stable_charges": null, "transition_levels": [{"charges": "+1/0", "above_valence_band_eV": null, "below_conduction_band_eV": null}]}, "structure": {"cell": {"a": 8.331, "b": 5.616, "c": 8.432, "beta": 111.32}, "sites": [["Pb", "2e", 0.2702, 0.25, 0.3775], ["Pb", "2e", 0.7079, 0.25, 0.239], ["Cu", "2a", 0, 0, 0], ["P", "2e", 0.9839, 0.25, 0.6704], ["S", "2e", 0.5489, 0.25, 0.8117], ["O", "2e", 0.1126, 0.25, 0.5826], ["O", "2e", 0.1421, 0.25, 0.0716], ["O", "2e", 0.4493, 0.25, 0.9242], ["O", "2e", 0.7353, 0.25, 0.9111], ["O", "2e", 0.7948, 0.25, 0.5505], ["O", "4f", 0.0145, 0.0197, 0.7841], ["O", "4f", 0.4979, 0.5344, 0.3013]], "relaxed_in": "r²SCAN", "starting_structure": "a calculated one from the Materials Project"}, "ground_state": {"method": "r²SCAN", "program": "our DFT code", "energy_above_hull_meV_per_atom": 29, "magnetic_order": "none"}, "notes_on_the_results": {"notes": ["Charges from +2 to 0 were calculated, in a supercell of 56 atoms whose images lie 9.5 Å apart. There, at one mean-value k-point, away from Γ, VASP relaxed eight defect structures with PBEsol, and then, with r²SCAN, the best at each charge that the defect held. A relaxation stops, often at its first step in the second functional, once it is predicted to gain under 4 meV more in the first or 8 meV in the second, and that gain is counted. One that runs out of steps may have up to 50 meV left. The size correction (after Kumagai and Oba) uses a static permittivity taken as 17 to 88 by axis. In our DFT code's perturbation theory with r²SCAN a polar vibration is too near zero in frequency to fix the permittivity, and that vibration is taken as real and very soft. Of two sites it is on the one that is lowest at a charge of +2, by 0.30 eV in PBEsol. Its other charges were started only there, and on another site its levels may differ. Of the seven sites that O has, only three were calculated.", "VASP then ran DD-RSH-CAM on four of the defect's structures and on the perfect cell, with the atoms held. Those are the states that were stable in r²SCAN or might become so, and the hybrid hasn't tested any other charge. The valence-band top is the perfect cell's highest level, moved by r²SCAN's step from its k-point to the true top, and the gap of 3.9 eV is DD-RSH-CAM's by our DFT code. These values leave out spin–orbit coupling, which hardly changes the ground state's gap. DD-RSH-CAM's share of exact exchange falls from 100% at short range to 22% at long range, which is the inverse of the crystal's electronic permittivity, and is half way between at 0.4 Å. In our tests DD-RSH-CAM gives Cu₂O its measured gap, but makes those of CuCl, CuBr and CuI 0.5 to 0.8 eV too wide.", "As the Fermi level rises through the gap, the defect's charge seems to go from +1 to 0. (+1/0) isn't settled: at a charge of 0, a further electron may well be held like the one before it, but this method can't show by how much. It isn't known whether the defect can turn negative.", "Counting from the valence-band top, the study from r²SCAN's energies, in HSE06's gap of 2.3 eV, has (+2/+1) at 1.52 eV; (+1/0) not settled. That puts (+2/+1) 0.82 eV below HSE06's conduction-band bottom. That study's energy at a charge of +1 isn't plain r²SCAN's, whose self-interaction tends to spread a carrier. The trapped electron's energy is taken from its orbital, as calculated in the same structure without that carrier. Not all of that study's levels are settled.", "At a charge of +1, with one unpaired electron and 92% of the atoms' spin on four Cu and three O, its nearest P (at first 1.51 Å away) moves about 0.8 Å outwards.", "At a charge of +1, DD-RSH-CAM leaves a force of 3.2 eV/Å, net of any in the perfect cell, on an atom, so that state might gain up to some tenths of an eV by relaxing. With self-interaction taken out, the study in r²SCAN traps an electron 0.82 eV from the conduction-band bottom, at a charge of +1. Methods can differ by half an eV or more on such a carrier, even on one structure.", "It didn't settle on every site, so a lower one may have been missed. At a charge of +1 the host's own atoms have taken moments in the hybrid, which the runs without spin lack. That can make it far too stable, so these levels and energies can't be trusted. Not every starting structure settled in the search for a distortion that traps an electron at a charge of +2, so a lower state at a charge of +1 may have been missed.", "These further numbers aren't settled. By DD-RSH-CAM's own states, at +2, +1 and 0, (+1/0) lies 4.37 eV inside the conduction band. A level so far inside a band says little of the defect, since one of its two states is then far from the lowest at its charge."]}, "run_times": {"this_property": ["Our DFT code, r²SCAN DFPT permittivity and Born charges with their ground state (28 atoms, 72 k-points, further k-points of its own for the field's response): 95 s on 16 vCPUs (Intel Xeon).", "Our DFT code, RPA@r²SCAN dielectric matrix at one q-point with its ground state (28 atoms, 2 k-points, 1,533 empty bands, 150 eV screening cutoff): 78 s on 16 vCPUs (Intel Xeon).", "Our DFT code, DD-RSH-CAM single point (28 atoms, 48 k-points): 5.2 min on 16 vCPUs (Intel Xeon).", "Our DFT code, DD-RSH-CAM's screened stand-in single point with band energies (28 atoms, 48 k-points, bands at 3 k-points): 5.0 min on 16 vCPUs (AMD EPYC).", "Our DFT code, r²SCAN single point (28 atoms, 32 k-points): 11 s on 4 vCPUs (AMD EPYC).", "Our DFT code, r²SCAN single point (28 atoms, 120 k-points): 7 s on 16 vCPUs (AMD EPYC).", "Our DFT code, HSE06 single point with band energies (28 atoms, 48 k-points, bands at 3 k-points): 4.6 min on 16 vCPUs (AMD EPYC).", "Our DFT code, r²SCAN single point with band energies (28 atoms, 48 k-points, bands at 4 k-points): 6 s on 16 vCPUs (AMD EPYC).", "Our DFT code, r²SCAN DFPT Γ-point phonons, permittivity and Born charges with their ground state (28 atoms, 72 k-points, further k-points of its own for the field's response): 2.3 min on 16 vCPUs (AMD EPYC).", "Our DFT code, r²SCAN DFPT Γ-point phonons with their ground state (28 atoms, 252 k-points): 22 min on 16 vCPUs (Intel Xeon).", "pydefect, finite-size charge corrections, 19 runs: 2 to 4 s each on 4 vCPUs, summing to 49 s.", "Its runs, timed or not, include those on the perfect crystal, and the semilocal search for the defect's structures."]}}